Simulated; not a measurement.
{"formula": "CaNiBN", "space_group": "P4/nmm", "property": "optical response and colour of a metal", "method": {"name": "r²SCAN", "program": "dft", "known_error": "In our tests on 21 metals, its reflectance near 633 nm missed the measured one by 4 percentage points in the median, but by 19 to 28 in copper, TiN and AuAl₂, and in an earlier test by 38 in VN."}, "notes": ["The spectrum is that of independent particles, without local fields or spin–orbit coupling. The free electrons' damping isn't calculated, but taken as 0.1 eV. The transitions between bands are smeared by 0.1 eV, and their lifetimes, which would smooth peaks and dips, are left out.", "A reflectance is a flat surface's at normal incidence, and the colour is that of its mirror reflection in daylight. They and ε are means over polarisations. The film is free-standing and has that mean ε, and the sunlight is AM1.5G. The sphere is far smaller than the wavelength, and a value for a range is a mean over photon energy.", "The lowest plasmon is taken as the first energy at which ε₁ rises through zero with an ε₂ under 2, or under 5 if that zero is sharp. The strongest peak of energy loss can lie far higher. Over 8 eV ε₁ often grazes zero, so the plasmon can be many eV wide, and another zero could have counted. Its energy hasn't been tested against measurement."], "caution": "The crystal's structure or ground state is in some doubt; see the notes after the results.", "structure": {"origin_choice": 2, "cell": {"a": 3.505, "c": 7.589}, "sites": [["Ca", "2c", 0.25, 0.25, 0.3416], ["Ni", "2a", 0.75, 0.25, 0], ["B", "2c", 0.25, 0.25, 0.8473], ["N", "2c", 0.25, 0.25, 0.6644]], "relaxed_in": "r²SCAN", "starting_structure": "a calculated one from the Materials Project"}, "values": {"unscreened_plasma_energy_of_free_electrons_eV": 2.43, "least_unscreened_plasma_energy_over_polarisations_eV": 0.84, "polarisation_of_plasmon_and_onset": "across c", "lowest_plasmon_eV": 12.24, "interband_onset_eV": null, "reflectance_percent": {"450 nm": 36, "550 nm": 45, "633 nm": 47, "650 nm": 46}, "permittivity_at_633_nm": {"ε1": 5.2, "ε2": 12}, "interband_ε2": {"0.5 eV": 6.3, "0.75 eV": 1.6, "1 eV": 4.6, "1.25 eV": 7.3, "1.5 eV": 11, "2 eV": 12, "3 eV": 8.2, "5 eV": 4.2}, "colour_CIELAB": {"L*": 72, "a*": -1, "b*": 9, "C*": 9}, "sunlight_absorbed_by_an_opaque_piece_percent": 57, "daylight_through_a_10_nm_film_percent": 38, "width_of_hyperbolic_range_eV": 0.47, "absorption_of_a_small_sphere_in_water_um2_per_um3": {"400 to 700 nm": 22, "700 to 1350 nm": 5.7}, "mean_interband_ε2_from_800_to_2500_nm": 5.5}, "ground_state": {"method": "r²SCAN", "program": "dft", "energy_above_hull_meV_per_atom": 0, "magnetic_order": "none"}, "notes_on_the_results": {"notes": ["The DFT code found the electrons' ground state again for the spectrum, with its own PAW datasets, at the structure that an earlier build had relaxed. The spectrum's ε₁ includes, at each photon energy, the part from the empty bands above those that are summed, and from the atoms' cores where their datasets allow that.", "The free electrons' plasma energy is 2.43 eV (2.9 across c and 0.8 along c). The plasmon is given for light polarised across c, where the crystal conducts best. That polarisation's ε₁ first rises through zero at 0.91 eV, but with an ε₂ of 5.2 that is too damped to count as a plasmon. The lowest zero that is sharp, or has little loss, is the plasmon at 12.24 eV.", "Up to 8 eV, the mean ε₂ of the transitions between bands has a local peak of 13 at 1.8 eV. For light polarised across c, the ε₂ of the transitions between bands is already over 1 at 0.3 eV, the lowest energy that is looked at, so no onset is given. A clear window, in which it stays under 1 just above the plasmon, is looked for only where the plasmon lies under 5 eV.", "At 633 nm, by axis, ε is −1.2 + 13i across c and 18 + 11i along c. Depending on the polarisation, it reflects 49% across c and 43% along c, a contrast of 6 points.", "Between 0.5 and 5 eV, a small sphere of it in water absorbs with its most prominent peak at 0.85 eV, where its cross-section for each volume is 15 μm² per μm³ and ε is −3.6 + 4.1i for the polarisation that absorbs most. By 5 eV that cross-section has risen further, to 41. The sphere's plasmon needs ε₁ near −3.5 and a small ε₂.", "From 0.37 eV to 0.84 eV the crystal is hyperbolic: ε₁ is negative for one polarisation and positive for another, and in both larger in size than ε₂. The loss matters least at 0.60 eV, where ε is −30 + 8.2i across c and 10 + 1.0i along c. Its lower end is set by the positive ε₁, and just beyond it ε is 4.1 + 4.4i along c. Its upper end is set by the negative ε₁, and just beyond it ε is −3.6 + 4.1i across c.", "The remaining notes are on the crystal's structure and ground state.", "The ground state's bands, in r²SCAN, touch or overlap only slightly, and that functional can close a real gap."]}, "run_times": {"this_property": ["r²SCAN single point with independent-particle optics (8 atoms, 576 k-points, 53 empty bands, k·p interpolation between the k-points): 42 s on 16 vCPUs (Intel Xeon)."]}}